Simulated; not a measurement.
{"formula": "Ni2RhGa", "space_group": "I-4m2", "property": "plasma frequency and Fermi velocity", "method": {"name": "r²SCAN", "program": "The DFT code and BoltzTraP2 26.3.1", "known_error": "In our tests on 28 metals, its plasma frequencies missed the measured ones by 13% in the median and were mostly too high, most of all in the magnets Fe and FeSn, at 1.7 and 2.6 times the measured."}, "notes": ["BoltzTraP2 interpolated the bands from 380 irreducible k-points. The sums over the Fermi surface are at 300 K, without spin–orbit coupling. The plasma frequency is Drude's, unscreened. All electrons are taken to have one mean free path λ, which isn't calculated. Correlations that make electrons heavier are left out.", "These are the figures of the magnetic order that is given, and can change much with that order.", "The remaining notes are on the crystal's structure and ground state.", "r²SCAN can give a metal moments that are too large, or that the real one lacks, and can choose the wrong order."], "values": {"plasma_frequency_eV": 4.96, "rms_fermi_velocity_1e5_m_per_s": 4.24, "resistivity_times_mean_free_path_1e-16_ohm_m2": 12.0, "lowest_plasma_frequency_eV": 4.4, "highest_plasma_frequency_eV": 5.93, "resistivity_times_mean_free_path_along_best_axis_1e-16_ohm_m2": 9.75, "resistivity_times_mean_free_path_along_worst_axis_1e-16_ohm_m2": 13.5, "spin_polarisation_of_current_percent": 76}, "structure": {"cell": {"a": 3.78, "c": 6.804}, "sites": [["Ni", "2a", 0, 0, 0], ["Ni", "2c", 0, 0.5, 0.25], ["Rh", "2b", 0, 0, 0.5], ["Ga", "2d", 0, 0.5, 0.75]], "relaxed_in": "r²SCAN", "starting_structure": "a calculated one from the Open Quantum Materials Database"}, "ground_state": {"method": "r²SCAN", "program": "dft", "energy_above_hull_meV_per_atom": 59, "magnetic_order": "ferromagnetic"}, "notes_on_the_results": {"notes": ["The plasma frequency is 4.40 eV in the ab plane and 5.93 along c, with a root mean square of 4.96.", "The resistivity times λ is 13.5 × 10⁻¹⁶ Ω m² in the ab plane and 9.75 along c, with a harmonic mean of 12.0.", "The mean plasma frequency is 4.65 eV for the majority spin and 1.73 eV for the minority spin, which add in squares. In these sums the two spins have 0.14 and 0.49 states per eV and atom, with root-mean-square velocities of 8.36 and 1.68 × 10⁵ m/s. With one relaxation time, the current's spin polarisation is 76%, in favour of the majority spin.", "The remaining notes are on the crystal's structure and ground state.", "The crystal's relaxation began in space group F-43m with 4 atoms in the primitive cell, and didn't keep that symmetry."]}, "run_times": {"this_property": ["r²SCAN single point with band energies, 3 runs (4 atoms, 4,500 k-points, spin-polarised): from 26 s (bands at 163 k-points) to 56 s (bands at 320 k-points) on 16 vCPUs (Intel Xeon), summing to 1.9 min.", "BoltzTraP2, band interpolation and Boltzmann transport, 2 runs (4 atoms, 10 bands): 20 s (380 irreducible k-points) and 22 s (163 irreducible k-points) on 4 vCPUs (Intel Xeon).", "Together these used 33 vCPU-minutes."]}}